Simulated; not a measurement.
{"formula": "EuCr2(P2O7)2", "space_group": "P-1", "property": "magnetic ground state among collinear orders", "method": {"name": "r²SCAN+U (U = 1 eV on Cr)", "program": "dft", "known_error": "On oxides and halides with a U in our tests, it told rightly whether a magnet has a net moment or is an antiferromagnet in 158 of 184, missed measured ordered moments by 0.3 μB on average, and gave an order to 10 of 11 that really have none. Its competing phases and elements may have used any of our builds. Put on one zero, their energies agreed within 0.13 meV per atom in nine of ten, but about one magnetic run in fifty ended in another state."}, "notes": ["The moments are spins alone, and a site's is that within a sphere whose radius is about 0.4 of its atom's shortest bond.", "A label such as Cr1 counts that element's sites, in the structure's order.", "The polarisation is averaged over about 0.1 eV.", "r²SCAN can make the volume of a compound of divalent Eu 5% too small."], "caution": "Some of these results are doubtful; see the notes after them.", "structure": {"cell": {"a": 4.778, "b": 7.092, "c": 7.733, "alpha": 90.39, "beta": 87.9, "gamma": 72.97}, "sites": [["Eu", "1a", 0, 0, 0], ["Cr", "1b", 0, 0, 0.5], ["Cr", "1e", 0.5, 0.5, 0], ["P", "2i", 0.0407, 0.3761, 0.2432], ["P", "2i", 0.3813, 0.2347, 0.6971], ["O", "2i", 0.0961, 0.1841, 0.337], ["O", "2i", 0.1099, 0.6464, 0.9253], ["O", "2i", 0.1774, 0.1029, 0.7039], ["O", "2i", 0.1868, 0.452, 0.6475], ["O", "2i", 0.32, 0.4299, 0.2105], ["O", "2i", 0.382, 0.8148, 0.4417], ["O", "2i", 0.4902, 0.2438, 0.8822]], "relaxed_in": "r²SCAN+U (U = 1 eV on Cr)", "starting_structure": "a guess, made by putting other elements into another crystal's structure, and relaxing or resizing it with learned potentials"}, "values": {"magnetic_order": "ferromagnetic", "kind_of_order_is_decided_in_this_method": false, "net_moment_μB_per_formula_unit": 13.0, "magnetisation_T": 0.61, "site_moments_μB": {"Eu": 6.72, "Cr1": 2.45, "Cr2": 2.45}, "spin_polarisation_at_fermi_level_percent": 100, "whole_band_gap_of_the_insulating_spin_eV": 5.22, "list_of_orders": [{"order": "parallel spins", "energy_meV_per_magnetic_atom": 0}, {"order": "spins opposed in all of the Cr1–Cr1 pairs at 4.78 Å, all of the Cr1–Cr2 pairs at 5.24 Å and all at 5.40 Å", "energy_meV_per_magnetic_atom": 0.1}, {"order": "spins opposed in none of the Cr1–Cr1 pairs at 4.78 Å, half of the Cr1–Cr2 pairs at 5.24 Å and half at 5.40 Å", "energy_meV_per_magnetic_atom": 1.3}, {"order": "Cr opposed to Eu", "energy_meV_per_magnetic_atom": 2.4}]}, "ground_state": {"method": "r²SCAN+U", "program": "dft", "energy_above_hull_meV_per_atom": 0}, "notes_on_the_results": {"notes": ["By their coarse meshes of k-points, the list's energies can be several meV off.", "The magnetic order is undecided, since the lowest states are too close to rank with confidence. One of them has opposed spins and no net moment, and the values are for another.", "This is the lowest state found from 20 collinear starts. The list's distances and energies, per Eu or Cr atom, are from rougher runs with fewer k-points, on the structure relaxed from parallel spins. With the full k-points, and relaxed only where that promised a gain, the best other state lies 0.1 meV per Eu or Cr atom higher. The list leaves out further states, from +1.7 up.", "The electrons with a U may settle in several states, and this is the lowest that a search found in this cell.", "It is a half-metal, with its gap in the minority spin. r²SCAN puts europium's filled 4f states too high, which often closes a gap, and then makes its magnetic order and spin polarisation unreliable. In that functional the crystal's electrons nearly fill whole bands, so the real one may well be a semiconductor."]}}